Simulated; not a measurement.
{"material": "amorphous Sb₄₀Se₅₂Te₈", "nominal_atomic_percent": {"Sb": 40.0, "Se": 52.0, "Te": 8.0}, "how_its_cells_were_made": "A learned potential (a NEP) cooled 6 melts of about 100 atoms (starting temperature 1200 K) at 0.7 to 2.1 K/ps, under 0.3 GPa, and another, PET-MAD, annealed them. VASP, in r²SCAN+rVV10 without spin, then relaxed each glass's atoms and volume at 0 K. The melts were cooled under a load, which was chosen to bring six trial glasses near their measured densities. So fast a quench leaves more disorder than a real glass has, and the composition may really crystallise or unmix.", "cell": "Number 5 of 6. One cell's values scatter about the glass's.", "atoms_in_the_cell": {"Sb": 40, "Se": 52, "Te": 8}, "structure": {"method": "A learned potential's quench, last relaxed in r²SCAN+rVV10 by our DFT code.", "cubic_cell_side_angstrom": 14.659, "positions_angstrom": {"Sb": [[1.78, 5.1, 9.69], [3.38, 13.11, 8.78], [1.92, 8.76, 2.7], [7.07, 7.98, 8.7], [5.36, 13.22, 4.71], [2.79, 5.61, 5.62], [5.13, 7.96, 12.99], [5.35, 4.52, 3.22], [5.76, 9.42, 3.52], [1.85, 10.03, 11.06], [14.39, 13.23, 10.58], [8.99, 4.9, 9.96], [13.71, 2.32, 9.91], [11.11, 14.06, 8.88], [6.06, 2.77, 14.59], [9.85, 12.04, 5.43], [8.24, 0.28, 2.4], [1.31, 13.51, 2.92], [12.35, 3.02, 14.28], [4.11, 14.48, 12.44], [14.38, 3.8, 4.43], [11.22, 4.28, 7.13], [3.7, 9.3, 7.41], [8.0, 0.99, 11.88], [10.07, 9.03, 5.78], [9.49, 8.93, 12.8], [10.09, 2.97, 3.91], [13.33, 8.35, 12.62], [10.76, 12.81, 12.67], [2.88, 4.93, 14.4], [13.26, 6.79, 1.28], [7.49, 2.61, 6.9], [13.25, 10.7, 4.11], [14.35, 7.32, 6.83], [0.4, 0.46, 13.49], [0.64, 0.85, 6.28], [4.26, 11.27, 14.57], [7.38, 11.99, 9.72], [5.19, 3.82, 10.82], [9.38, 9.18, 1.96]], "Se": [[11.12, 10.64, 14.01], [3.88, 6.73, 7.72], [1.04, 6.39, 2.18], [5.89, 9.94, 6.14], [12.26, 1.45, 11.89], [3.51, 12.0, 3.37], [3.36, 6.04, 11.5], [3.26, 3.55, 1.97], [0.31, 11.58, 12.49], [5.1, 9.44, 9.65], [11.68, 11.9, 10.36], [9.25, 0.66, 4.81], [1.28, 8.89, 5.28], [0.08, 12.77, 5.03], [3.46, 3.23, 8.99], [0.11, 8.18, 10.47], [3.84, 2.76, 13.08], [3.42, 0.01, 6.84], [7.86, 3.47, 12.82], [11.3, 8.36, 3.53], [12.57, 4.58, 9.34], [12.43, 4.48, 2.12], [0.94, 3.47, 6.85], [2.59, 14.19, 14.62], [8.17, 12.34, 12.19], [11.4, 0.84, 0.84], [12.88, 1.86, 5.22], [13.92, 5.98, 13.55], [6.66, 0.23, 14.07], [6.02, 1.19, 10.24], [0.15, 2.55, 0.34], [8.56, 13.91, 8.47], [8.87, 2.73, 1.59], [9.71, 2.38, 8.3], [4.45, 3.61, 5.48], [10.01, 6.43, 8.11], [1.86, 1.17, 4.0], [7.55, 6.88, 11.05], [2.14, 0.04, 10.48], [4.59, 11.9, 12.07], [12.97, 5.99, 5.14], [11.22, 7.7, 11.31], [9.78, 7.3, 0.19], [12.0, 13.02, 6.75], [8.33, 4.43, 5.23], [7.75, 7.78, 3.46], [11.25, 12.17, 3.25], [4.27, 6.86, 3.79], [0.62, 3.58, 11.49], [5.25, 6.02, 0.08], [6.8, 4.6, 8.53], [6.3, 9.64, 0.07]], "Te": [[2.56, 8.99, 13.87], [5.55, 0.89, 3.02], [13.2, 13.68, 0.48], [7.4, 11.79, 3.16], [0.85, 11.63, 8.5], [14.53, 10.41, 1.58], [12.51, 9.39, 7.28], [9.13, 9.93, 9.01]]}}, "density": {"method": "The volume that VASP's r²SCAN+rVV10 gave after the learned potential's quench.", "known_error": "It was about 4% under the measured density in 32 chalcogenide glasses and films.", "g_per_cm3": 5.27}, "thermal_conductivity": {"method": "Calculated by the harmonic theory of Allen and Feldman, in r²SCAN+rVV10 without spin, by our plane-wave PAW DFT code. That relaxed the cell's atoms again at its volume, to 0.003 eV/Å, and found its force constants by perturbation theory, at 300 eV and Γ. They were interpolated to 4×4×4 wavevectors, with the long-ranged forces of the Born charges. A mode's diffusivity sums its couplings to the others by the heat flux, and we gave that sum's delta function a Gaussian's standard deviation of 0.31 meV, which is four spacings of the lower half of the modes. The modes have Bose–Einstein statistics, and the structure is frozen at every temperature. Anharmonicity, the long free paths of sound waves, any electrons' heat and a film's interfaces are left out.", "known_error": "It usually reads low, and it failed its check on changes. For about 35 chalcogenide glasses and films at room temperature, it gave a median of about 0.75 of the measured value, and 0.6 to 1.15 for eight in ten. Most bulk selenides read about 0.7, as did Ge₂Sb₂Te₅, the best-measured film, while one laboratory's films and two Te-rich glasses mostly read high. It followed the changes among bulk Ge–Ga–Se glasses, but among like tellurides it did worse than assuming none. Other temperatures are unchecked, and many such glasses soften or crystallise below 600 K.", "at_300_k_w_per_m_k": 0.169, "along_x_y_and_z_at_300_k_w_per_m_k": [0.167, 0.172, 0.168], "by_temperature_w_per_m_k": {"100 K": 0.151, "150 K": 0.162, "200 K": 0.166, "250 K": 0.168, "300 K": 0.169, "400 K": 0.17, "500 K": 0.171, "600 K": 0.171}}, "dielectric_response": {"method": "Perturbation theory in r²SCAN+rVV10 by our DFT code, on one shifted k-point, with the ions' part from the harmonic modes at Γ. One soft mode can dominate that part in a cell.", "known_error": "These weren't checked against measurements, and defect levels in a quenched cell's gap can inflate them. In 99 chalcogenide cells the electronic constant was a median 6% above that of a method in VASP, and the static one 9%.", "electronic_dielectric_constant": 11.6, "static_dielectric_constant": 30.4, "mean_born_charges_e": {"Sb": 3.2, "Se": -2.19, "Te": -1.8}}, "notes_on_the_results": {"remarks": ["2 of the 6 melts showed Bragg peaks at first, and ended amorphous only when cooled again, faster."]}, "run_times": ["r²SCAN+rVV10 relaxation, perturbation theory with a field and Allen–Feldman sums in our DFT code (100 atoms): 1,133 s on 16 vCPUs (AMD EPYC)."]}